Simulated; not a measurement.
{"formula": "SrAl2S4", "space_group": "Fddd", "property": "self-trapping of a carrier as a small polaron", "of": {"carrier": "electron"}, "method": {"name": "r²SCAN supercell at one k-point, searched from several distortions in PBEsol, with the carrier's self-interaction avoided by taking its energy from an orbital of the distorted, neutral cell and its forces from a run with a twentieth of it, and corrected for the cell's size", "program": "VASP 6.6.1, with our DFT code for the permittivities, and pydefect 0.10.1 for the correction", "known_error": "In 34 cases in oxides and halides, of which only three were free holes, it agreed with measurement on whether a carrier traps itself."}, "notes": ["A starting distortion around a single atom was calculated for Al and Sr, and for no other element. A lower state may have been missed, since the starting structures covered two of the three sites of Sr.", "The remaining notes are on the crystal's structure and ground state.", "The gap in r²SCAN is typically 20 to 30% too narrow, by our tests."], "structure": {"origin_choice": 2, "cell": {"a": 12.174, "b": 20.55, "c": 21.04}, "sites": [["Sr", "8a", 0.125, 0.125, 0.125], ["Sr", "8b", 0.125, 0.125, 0.625], ["Sr", "16g", 0.125, 0.125, 0.3736], ["Al", "32h", 0.084, 0.303, 0.2499], ["Al", "32h", 0.1219, 0.2627, 0.7504], ["S", "32h", 0.0007, 0, 0.9189], ["S", "32h", 0.0009, 0.2503, 0.6693], ["S", "32h", 0.0097, 0.3459, 0.4992], ["S", "32h", 0.014, 0.0747, 0.7507]], "relaxed_in": "r²SCAN", "starting_structure": "a calculated one from the Materials Project"}, "values": {"trapping_energy_eV": 0.0}, "ground_state": {"method": "r²SCAN", "program": "our DFT code", "energy_above_hull_meV_per_atom": 0, "magnetic_order": "none"}, "notes_on_the_results": {"notes": ["The supercell has 56 atoms, and its images lie 11.9 Å apart. In that cell, at one mean-value k-point, away from Γ, VASP relaxed five starting distortions with PBEsol, and then with r²SCAN the lowest that stayed localised and the likeliest that didn't. In r²SCAN, at that k-point, the undistorted cell's lowest empty orbital is 58% on Sr, 24% on S and 19% on Al, counting only what lies within spheres about the atoms, which would miss much of it if it is s-like. The electron's level is the energy of the lowest empty orbital of the distorted, neutral cell.", "A localised electron is only metastable, and costs 0.06 eV more than a free one at the conduction-band bottom. So the trapping energy is given as 0, though that cost is within this method's error. Its level lies 1.18 eV below that edge, and the distortion costs 1.24 eV.", "25% of its orbital is on one Al, with 41% in all on three S and 6% on one Sr nearby. The Al's 4 bonds to S, of 2.24 to 2.27 Å, lengthen by between 0.05 and 0.20 Å. The Al moves 0.45 Å relative to those neighbours.", "These energies already include pydefect's correction for the cell's small size, mostly for the ions' polarisation beyond it. It lowers the electron's energy by 0.20 eV and deepens its level by 0.39 eV, but those parts depend on the supercell, and only the totals belong to the crystal. The correction uses a high-frequency permittivity of 4.0 to 4.5 by axis, and a static permittivity of 7.4 to 8.2 by axis."]}, "run_times": {"this_property": ["Our DFT code, r²SCAN single point (56 atoms, 2×2×2 k-mesh): 31 s on 4 vCPUs (AMD EPYC).", "Our DFT code, r²SCAN DFPT Γ-point phonons, permittivity and Born charges with their ground state (56 atoms, 2×2×2 k-mesh, further k-points of its own for the field's response): 3.5 min on 16 vCPUs (AMD EPYC).", "pydefect, finite-size charge corrections, 5 runs: 2 s each on 4 vCPUs (Intel Xeon), summing to 10 s."]}}